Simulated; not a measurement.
{"formula": "V3RuRh4", "space_group": "Amm2", "property": "Mössbauer parameters", "of": {"nucleus": "99Ru"}, "method": {"name": "r²SCAN", "program": "dft", "known_error": "In our tests its isomer shifts missed 11 measured ones by 0.06 mm/s on average, of a range of 1.9."}, "notes": ["The parameters are for atoms at rest. Velocities are for the γ ray of 89.4 keV. The coupling is eQVzz, for the excited level's tabulated quadrupole moment Q of +231 mb (Stone, IAEA, INDC(NDS)-0833, 2021).", "The hyperfine field rests on the calculated magnetic order, leaves out its orbital and dipolar parts, which can be as large, and isn't given as a value. In our tests on two oxides, with parallel spins, it was 0.9 and 2.9 times the measured one.", "The isomer shift is against Ru metal, from the density at the nucleus by a straight line that is fitted to the measured shifts of 11 sites. Four of those are complex ions, which we calculated in salts of our own choice. We haven't compared this nucleus's calculated couplings with measured ones.", "The gradients are those of the magnetic state, whose order, uneven filling of the orbitals or slight distortion can give a site a gradient or an asymmetry that the structure's symmetry forbids.", "The remaining notes are on the crystal's structure and ground state.", "r²SCAN can give a metal moments that are too large, or that the real one lacks, and can choose the wrong order."], "caution": "The crystal's structure or ground state is in some doubt; see the notes after the results.", "values": {"sites": {"Ru": {"isomer_shift_mm_per_s": 0.02, "quadrupole_coupling_mm_per_s": -0.19, "Vzz_1e21_V_per_m2": -2.48, "asymmetry": 0.45, "Vzz_axis": "along a", "contact_hyperfine_field_T": null}}}, "structure": {"cell": {"a": 4.291, "b": 5.391, "c": 9.324}, "sites": [["V", "2a", 0, 0, 0], ["V", "2a", 0, 0, 0.492], ["V", "2b", 0.5, 0, 0.6722], ["Ru", "2b", 0.5, 0, 0.1636], ["Rh", "4d", 0, 0.2503, 0.7409], ["Rh", "4e", 0.5, 0.2494, 0.9192]], "relaxed_in": "r²SCAN", "starting_structure": "a calculated one, made by putting other elements into a structure from the Materials Project or the Crystallography Open Database and relaxing it with the learned potential PET-OMat"}, "ground_state": {"method": "r²SCAN", "program": "dft", "energy_above_hull_meV_per_atom": 32, "magnetic_order": "antiferromagnetic", "kind_of_order_is_decided_in_this_method": false}, "notes_on_the_results": {"notes": ["At Ru the calculation gives a contact hyperfine field of size 0.3 T.", "By Löwdin's projections, Ru's d orbitals hold 7.30 electrons, and dxy + dx²−y² − (dxz + dyz)/2 − dz² is −0.02, with z along the axis of Vzz. These counts move charge from anions to cations, so they compare only between sites with like neighbours, and to about 0.03 electron. A positive imbalance makes Vzz more positive, but uneven p orbitals, which aren't counted, often outweigh it.", "The remaining notes are on the crystal's structure and ground state.", "The magnetic order is undecided, since the lowest states are too close to rank with confidence."]}, "run_times": {"this_property": ["r²SCAN single point with electric field gradients, 2 runs (16 atoms, spin-polarised): 3.0 min (420 k-points) and 4.8 min (880 k-points) on 16 vCPUs (AMD EPYC).", "r²SCAN single point (16 atoms, 432 k-points, spin-polarised): 2.4 min on 16 vCPUs (AMD EPYC).", "Together these used 2.7 vCPU-hours."]}}